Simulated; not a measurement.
{"series": "In in place of Cd at the dislocations of CdTe", "what_changes": "the dislocation", "about": "These values are gathered from the members' own records, and the series may have further members that aren't given here. A pair of members is compared in the methods that have both. The methods disagree on it if two put it in opposite orders, each by more than any stated margin, and it's otherwise too close to tell if one is within that margin. Signs are counted likewise. A percentage is null where the mean size is within the margin. Agreement between methods doesn't show that they're right.", "quantities": [{"quantity": "the binding energy at the best place found, with the Fermi level at mid-gap unless a note says otherwise, in eV (positive for attraction)", "methods_and_checks": ["Plane-wave PAW DFT, on periodic arrays of dislocations 1 to 4 nm apart. r²SCAN relaxed the structures, and the other methods are single points. This kind of calculation missed its small check against measurements. In Si, r²SCAN binds neutral O 44% and neutral B 90% more strongly than measured, and neutral Au 53% more weakly, though measurements average over sites. A weaker check of sites, mostly against images of nitride alloys, passed with 9 of 10: in eight cases in GaN, AlN and diamond (four from one experiment) r²SCAN puts the solute on the observed side of the core, as its size alone would, and in GaN it picks the dislocation that gathers more Al, but not the one that gathers more Mg. Binding energies in other hosts, and the charge levels, are unchecked."], "members": [{"member": "30° Shockley partial (Cd core)", "note": "Its charge is +1 at the core and +1 in the perfect crystal. Its record lists doubts."}, {"member": "30° Shockley partial (Te core)", "note": "Its charge is +1 at the core and +1 in the perfect crystal. Its Fermi level is 57% of the way up the gap. Its record lists doubts."}, {"member": "Frank partial of interstitial type (Cd core)", "note": "Its charge is +1 at the core and +1 in the perfect crystal. Its Fermi level is 65% of the way up the gap. Its record lists doubts.", "HSE06": 0.51, "dielectric-dependent r²SCAN hybrid": 0.5}, {"member": "Frank partial of interstitial type (Te core)", "note": "Its charge is +1 at the core and +1 in the perfect crystal. Its record lists doubts.", "r²SCAN": 0.26, "HSE06": 0.28, "dielectric-dependent r²SCAN hybrid": 0.28}, {"member": "perfect screw dislocation (shuffle set)", "note": "Its charge is +1 at the core and +1 in the perfect crystal.", "r²SCAN": 0.05, "HSE06": 0.06, "dielectric-dependent r²SCAN hybrid": 0.05}]}]}